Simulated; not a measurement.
{"series": "dissociative adsorption, as the crystal changes (reaction: In(CH₃)₃(g) → In(CH₃)₂* + CH₃*; face: (001)-β2(2×4); cover of the other sites: none; site: a threefold atom at the trench's edge and the dimer atom that it bears)", "what_changes": "the crystal", "about": "These values are gathered from the members' own records, and the series may have further members that aren't given here. A pair of members is compared in the methods that have both. The methods disagree on it if two put it in opposite orders, each by more than any stated margin, and it's otherwise too close to tell if one is within that margin. Signs are counted likewise. A percentage is null where the mean size is within the margin. Agreement between methods doesn't show that they're right.", "quantities": [{"quantity": "the adsorption energy, in eV", "methods_and_checks": ["Plane-wave PAW DFT on slabs in the DFT code, with no zero-point terms. A learned potential proposed the structures, r²SCAN+rVV10 converged them, and any other method is a single point on those. This sort of step missed our check against measurements. Against 3 measured activation energies of hydrides' and HCl's sticking on Si(001) and Ge(001), with zero-point terms added and the lowest of our mechanisms for each, r²SCAN+rVV10 was off by 0.33 eV on average (98% of their mean size), and too low in each. On the same structures the error was 0.26 eV (77%) in HSE06-D3(BJ), 0.21 eV (62%) in rev-vdW-DF2, 0.19 eV (57%) in RPBE. An apparent activation energy of sticking is only a rough measure of the saddle's energy from the gas. RPBE has no dispersion term, so can put a state that dispersion binds, as it does a large adsorbed molecule, far too high. The methods' agreement is therefore also counted without it."], "members": [{"member": "GaAs, at a threefold atom at the trench's edge and the dimer atom that it bears (bare Ga and bare As)", "r²SCAN+rVV10": -0.71, "HSE06-D3(BJ)": -0.86, "rev-vdW-DF2": -0.58, "RPBE": 0.2, "ωB97M-V": -0.75}, {"member": "InAs, at a threefold atom at the trench's edge and the dimer atom that it bears (bare In and bare As)", "note": "In its lowest product a fragment is also bonded to a further atom of the surface, and other members may have missed such a form.", "r²SCAN+rVV10": -0.8, "HSE06-D3(BJ)": -0.95, "rev-vdW-DF2": -0.64, "RPBE": 0.14}], "agreement": {"margin": 0.03, "all methods but RPBE": {"on_each_member's_sign": {"agree": 2, "disagree": 0}, "on_each_pair's_order": {"agree": 1, "disagree": 0}}, "all methods": {"on_each_member's_sign": {"agree": 0, "disagree": 2}, "on_each_pair's_order": {"agree": 1, "disagree": 0}}, "HSE06-D3(BJ) against r²SCAN+rVV10": {"on_each_member's_sign": {"agree": 2, "disagree": 0}, "on_each_pair's_order": {"agree": 1, "disagree": 0}, "mean_difference": -0.15, "mean_absolute_difference_as_percent_of_the_mean_size": 19.9, "mean_absolute_difference_in_changes_between_members_as_percent_of_their_mean_size": 0.0}, "rev-vdW-DF2 against r²SCAN+rVV10": {"on_each_member's_sign": {"agree": 2, "disagree": 0}, "on_each_pair's_order": {"agree": 1, "disagree": 0}, "mean_difference": 0.145, "mean_absolute_difference_as_percent_of_the_mean_size": 19.2, "mean_absolute_difference_in_changes_between_members_as_percent_of_their_mean_size": 33.3}, "RPBE against r²SCAN+rVV10": {"on_each_member's_sign": {"agree": 0, "disagree": 2}, "on_each_pair's_order": {"agree": 1, "disagree": 0}, "mean_difference": 0.925, "mean_absolute_difference_as_percent_of_the_mean_size": 122.5, "mean_absolute_difference_in_changes_between_members_as_percent_of_their_mean_size": 33.3}}}, {"quantity": "the reaction energy, in eV", "methods_and_checks": ["Plane-wave PAW DFT on slabs in the DFT code, with no zero-point terms. A learned potential proposed the structures, r²SCAN+rVV10 converged them, and any other method is a single point on those. This sort of step missed our check against measurements. Against 3 measured activation energies of hydrides' and HCl's sticking on Si(001) and Ge(001), with zero-point terms added and the lowest of our mechanisms for each, r²SCAN+rVV10 was off by 0.33 eV on average (98% of their mean size), and too low in each. On the same structures the error was 0.26 eV (77%) in HSE06-D3(BJ), 0.21 eV (62%) in rev-vdW-DF2, 0.19 eV (57%) in RPBE. An apparent activation energy of sticking is only a rough measure of the saddle's energy from the gas. RPBE has no dispersion term, so can put a state that dispersion binds, as it does a large adsorbed molecule, far too high. The methods' agreement is therefore also counted without it."], "members": [{"member": "GaAs, at a threefold atom at the trench's edge and the dimer atom that it bears (bare Ga and bare As)", "r²SCAN+rVV10": -1.91, "HSE06-D3(BJ)": -2.1, "rev-vdW-DF2": -1.58, "RPBE": -0.72, "ωB97M-V": -1.89}, {"member": "InAs, at a threefold atom at the trench's edge and the dimer atom that it bears (bare In and bare As)", "note": "In its lowest product a fragment is also bonded to a further atom of the surface, and other members may have missed such a form.", "r²SCAN+rVV10": -1.6, "HSE06-D3(BJ)": -1.78, "rev-vdW-DF2": -1.28, "RPBE": -0.44}], "agreement": {"margin": 0.03, "all methods but RPBE": {"on_each_member's_sign": {"agree": 2, "disagree": 0}, "on_each_pair's_order": {"agree": 1, "disagree": 0}}, "all methods": {"on_each_member's_sign": {"agree": 2, "disagree": 0}, "on_each_pair's_order": {"agree": 1, "disagree": 0}}, "HSE06-D3(BJ) against r²SCAN+rVV10": {"on_each_member's_sign": {"agree": 2, "disagree": 0}, "on_each_pair's_order": {"agree": 1, "disagree": 0}, "mean_difference": -0.185, "mean_absolute_difference_as_percent_of_the_mean_size": 10.5, "mean_absolute_difference_in_changes_between_members_as_percent_of_their_mean_size": 3.2}, "rev-vdW-DF2 against r²SCAN+rVV10": {"on_each_member's_sign": {"agree": 2, "disagree": 0}, "on_each_pair's_order": {"agree": 1, "disagree": 0}, "mean_difference": 0.325, "mean_absolute_difference_as_percent_of_the_mean_size": 18.5, "mean_absolute_difference_in_changes_between_members_as_percent_of_their_mean_size": 3.2}, "RPBE against r²SCAN+rVV10": {"on_each_member's_sign": {"agree": 2, "disagree": 0}, "on_each_pair's_order": {"agree": 1, "disagree": 0}, "mean_difference": 1.18, "mean_absolute_difference_as_percent_of_the_mean_size": 67.0, "mean_absolute_difference_in_changes_between_members_as_percent_of_their_mean_size": 9.7}}}]}